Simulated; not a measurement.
{"formula": "ZnIrTeO6", "space_group": "P-31c", "property": "electric field gradients and quadrupole couplings", "method": {"name": "r²SCAN", "program": "dft", "known_error": "These runs use the DFT code's usual PAW data, as the ground state did."}, "notes": ["The gradients are for atoms at rest. Vzz is the tensor's principal value of largest size. A coupling is the size of eQVzz/h, for the isotope's tabulated quadrupole moment Q (Stone, IAEA, INDC(NDS)-0833, 2021).", "Spin–orbit coupling is left out, which can move the gradients at and beside Ir and Te. In our tests it moved some heavy elements' by next to nothing, and Bi's in Bi₂Se₃ by over half.", "The gradient at Ir depends on how its open d shell is filled, which spin–orbit coupling, left out here, can change. In our tests on four salts of Fe with nearly degenerate d orbitals, the splittings were mostly 1.6 to 3 times too large.", "The remaining notes are on the crystal's structure and ground state.", "The magnetic orders were compared without spin–orbit coupling, which is strong on Ir, and can change which is lowest.", "r²SCAN can choose the wrong magnetic order, or give one to a crystal that really has none."], "caution": "The crystal's structure or ground state is in some doubt; see the notes after the results.", "structure": {"cell": {"a": 5.161, "c": 8.815}, "sites": [["Zn", "2b", 0, 0, 0], ["Ir", "2c", "1/3", "2/3", 0.25], ["Te", "2d", "2/3", "1/3", 0.25], ["O", "12i", 0.0055, 0.3515, 0.6323]], "relaxed_in": "r²SCAN", "starting_structure": "a calculated one from the Alexandria database"}, "values": {"sites": {"Zn": {"Vzz_1e21_V_per_m2": 0.92, "asymmetry": 0.14, "isotope": "67Zn", "quadrupole_coupling_size_MHz": 2.71, "highest_NQR_line_MHz": 0.808}, "Ir": {"Vzz_1e21_V_per_m2": -24.4, "asymmetry": 0.54, "Vzz_axis": "at 70° to its shortest bond (to O)", "isotope": "191Ir", "quadrupole_coupling_size_MHz": 481, "highest_NQR_line_MHz": 252}, "Te": {"Vzz_1e21_V_per_m2": 7.52, "asymmetry": 0.44}, "O": {"Vzz_1e21_V_per_m2": -13.8, "asymmetry": 0.41, "isotope": "17O", "quadrupole_coupling_size_MHz": 8.54, "highest_NQR_line_MHz": 2.49}}}, "ground_state": {"method": "r²SCAN", "program": "dft", "energy_above_hull_meV_per_atom": 80, "magnetic_order": "antiferromagnetic", "kind_of_order_is_decided_in_this_method": false}, "notes_on_the_results": {"notes": ["By Löwdin's projections in the DFT code, Ir's d orbitals hold 6.99 electrons, and dxy + dx²−y² − (dxz + dyz)/2 − dz² is −0.33, with z along the axis of Vzz. These counts move charge from anions to cations, so they compare only between sites with like neighbours, and to about 0.03 electron. A positive imbalance makes Vzz more positive, but uneven p orbitals, which aren't counted, often outweigh it.", "The gradient at Ir is less sure than the known error says.", "The gradients are those of the magnetic state, whose order, uneven filling of the orbitals or slight distortion can give a site a gradient or an asymmetry that the structure's symmetry forbids. Where it makes a site's atoms differ, the largest is given. Vzz runs from −13.8 to −9.8 at O. An NQR line leaves out the hyperfine field of that order, which would split it.", "The remaining notes are on the crystal's structure and ground state.", "The magnetic order is undecided, since the lowest states are too close to rank with confidence.", "The gap depends on the order: in r²SCAN and on the same k-points, another state, with a net moment of 1.0 μB per formula unit, has a gap that is 0.10 eV narrower.", "A distortion to a lower symmetry strains the crystal by up to 0.5% and shifts atoms by up to 0.04 Å, which is averaged out in the structure that is given.", "Without a U, the gap in r²SCAN of a compound with moments on an open d shell can be several times too narrow.", "We don't give the band gap with spin–orbit coupling, which is in doubt."]}, "run_times": {"this_property": ["r²SCAN single point with electric field gradients (72 atoms, 192 k-points, spin-polarised): 6.8 min on 60 vCPUs (Intel Xeon).", "r²SCAN single point (72 atoms, 192 k-points, spin-polarised): 80 min on 16 vCPUs (AMD EPYC).", "Together these used 28 vCPU-hours."]}}